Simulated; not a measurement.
{"series": "Ions by the loss of X from Si(iPr-amd)X3, in the gas", "what_changes": "the ligand X", "about": "These values are gathered from the members' own records, and the series may have further members that aren't given here. A pair of members is compared in the methods that have both. The methods disagree on it if two put it in opposite orders, each by more than any stated margin, and it's otherwise too close to tell if one is within that margin. Signs are counted likewise. A percentage is null where the mean size is within the margin. Agreement between methods doesn't show that they're right.", "quantities": [{"quantity": "the threshold at 0 K of dissociative attachment, with the electron on what is lost, in eV", "methods_and_checks": ["A threshold is the least energy that an electron has to bring for the parts at rest, with no barrier or resonance calculated, and a negative one means that the step gives out energy. Single points in PySCF, in a triple-zeta basis with diffuse functions (quadruple zeta for CCSD(T)), on ωB97X-D3(BJ) structures, with a shared spin–orbit shift and, unless the value is vertical, zero-point energy. A member may never have been made. Each ion has the lowest form that any start reached. Other isomers weren't searched for, and may lie lower. Thresholds of attachment aren't checked against measurements."], "members": [{"member": "e⁻ + SiH3(iPr-amd) → SiH2(iPr-amd) + H⁻ (X = H)", "ωB97M-V": 2.95, "PBE0-D3(BJ)": 2.95, "r²SCAN-D4": 2.88, "B2GP-PLYP-D3(BJ)": 3.16}, {"member": "e⁻ + SiF3(iPr-amd) → SiF2(iPr-amd) + F⁻ (X = F)", "ωB97M-V": 3.63, "PBE0-D3(BJ)": 3.43, "r²SCAN-D4": 3.45, "B2GP-PLYP-D3(BJ)": 3.52}, {"member": "e⁻ + SiCl3(iPr-amd) → SiCl2(iPr-amd) + Cl⁻ (X = Cl)", "ωB97M-V": 1.02, "PBE0-D3(BJ)": 0.89, "r²SCAN-D4": 0.78, "B2GP-PLYP-D3(BJ)": 0.97}], "agreement": {"margin": 0.05, "all methods": {"on_each_member's_sign": {"agree": 3, "disagree": 0}, "on_each_pair's_order": {"agree": 3, "disagree": 0}}, "PBE0-D3(BJ) against ωB97M-V": {"on_each_member's_sign": {"agree": 3, "disagree": 0}, "on_each_pair's_order": {"agree": 3, "disagree": 0}, "mean_difference": -0.11, "mean_absolute_difference_as_percent_of_the_mean_size": 4.3, "mean_absolute_difference_in_changes_between_members_as_percent_of_their_mean_size": 7.7}, "r²SCAN-D4 against ωB97M-V": {"on_each_member's_sign": {"agree": 3, "disagree": 0}, "on_each_pair's_order": {"agree": 3, "disagree": 0}, "mean_difference": -0.163, "mean_absolute_difference_as_percent_of_the_mean_size": 6.4, "mean_absolute_difference_in_changes_between_members_as_percent_of_their_mean_size": 6.5}, "B2GP-PLYP-D3(BJ) against ωB97M-V": {"on_each_member's_sign": {"agree": 3, "disagree": 0}, "on_each_pair's_order": {"agree": 3, "disagree": 0}, "mean_difference": 0.0167, "mean_absolute_difference_as_percent_of_the_mean_size": 4.9, "mean_absolute_difference_in_changes_between_members_as_percent_of_their_mean_size": 12.3}}}, {"quantity": "the threshold at 0 K of dissociative ionisation, in eV", "methods_and_checks": ["A threshold is the least energy that an electron has to bring for the parts at rest, with no barrier or resonance calculated, and a negative one means that the step gives out energy. Single points in PySCF, in a triple-zeta basis with diffuse functions (quadruple zeta for CCSD(T)), on ωB97X-D3(BJ) structures, with a shared spin–orbit shift and, unless the value is vertical, zero-point energy. A member may never have been made. Each ion has the lowest form that any start reached. Other isomers weren't searched for, and may lie lower. The check that follows covers only the members that are marked as within it. On 16 measured thresholds of dissociative ionisation (of halomethanes, three hydrides and three carbonyls), ωB97M-V is off by a mean of 0.25 eV (2.1%), which passes the limit of 3% that was set beforehand, as do its trends."], "members": [{"member": "e⁻ + SiH3(iPr-amd) → SiH2(iPr-amd)⁺ + H + 2 e⁻ (X = H)", "ωB97M-V": 7.89, "PBE0-D3(BJ)": 7.79, "r²SCAN-D4": 7.88, "B2GP-PLYP-D3(BJ)": 7.82}, {"member": "e⁻ + SiF3(iPr-amd) → SiF2(iPr-amd)⁺ + F + 2 e⁻ (X = F)", "ωB97M-V": 11.4, "PBE0-D3(BJ)": 11.26, "r²SCAN-D4": 11.43, "B2GP-PLYP-D3(BJ)": 11.36}, {"member": "e⁻ + SiCl3(iPr-amd) → SiCl2(iPr-amd)⁺ + Cl + 2 e⁻ (X = Cl)", "ωB97M-V": 9.08, "PBE0-D3(BJ)": 9.04, "r²SCAN-D4": 9.07, "B2GP-PLYP-D3(BJ)": 9.0}], "agreement": {"margin": 0.05, "all methods": {"on_each_member's_sign": {"agree": 3, "disagree": 0}, "on_each_pair's_order": {"agree": 3, "disagree": 0}}, "PBE0-D3(BJ) against ωB97M-V": {"on_each_member's_sign": {"agree": 3, "disagree": 0}, "on_each_pair's_order": {"agree": 3, "disagree": 0}, "mean_difference": -0.0933, "mean_absolute_difference_as_percent_of_the_mean_size": 1.0, "mean_absolute_difference_in_changes_between_members_as_percent_of_their_mean_size": 2.8}, "r²SCAN-D4 against ωB97M-V": {"on_each_member's_sign": {"agree": 3, "disagree": 0}, "on_each_pair's_order": {"agree": 3, "disagree": 0}, "mean_difference": 0.00333, "mean_absolute_difference_as_percent_of_the_mean_size": 0.2, "mean_absolute_difference_in_changes_between_members_as_percent_of_their_mean_size": 1.1}, "B2GP-PLYP-D3(BJ) against ωB97M-V": {"on_each_member's_sign": {"agree": 3, "disagree": 0}, "on_each_pair's_order": {"agree": 3, "disagree": 0}, "mean_difference": -0.0633, "mean_absolute_difference_as_percent_of_the_mean_size": 0.7, "mean_absolute_difference_in_changes_between_members_as_percent_of_their_mean_size": 1.1}}}, {"quantity": "the threshold at 0 K of dissociative attachment, with the electron on what remains, in eV", "methods_and_checks": ["A threshold is the least energy that an electron has to bring for the parts at rest, with no barrier or resonance calculated, and a negative one means that the step gives out energy. Single points in PySCF, in a triple-zeta basis with diffuse functions (quadruple zeta for CCSD(T)), on ωB97X-D3(BJ) structures, with a shared spin–orbit shift and, unless the value is vertical, zero-point energy. A member may never have been made. Each ion has the lowest form that any start reached. Other isomers weren't searched for, and may lie lower. Thresholds of attachment aren't checked against measurements."], "members": [{"member": "e⁻ + SiH3(iPr-amd) → SiH2(iPr-amd)⁻ (rearranged) + H (X = H)", "note": "SiH2(iPr-amd)⁻ has 1 stretched or broken Si–N bond (4.04 Å). So this value isn't comparable with an intact ion's.", "ωB97M-V": 2.33, "PBE0-D3(BJ)": 2.27, "r²SCAN-D4": 2.29, "B2GP-PLYP-D3(BJ)": 2.39}, {"member": "e⁻ + SiF3(iPr-amd) → SiF2(iPr-amd)⁻ (rearranged) + F (X = F)", "note": "SiF2(iPr-amd)⁻ has 1 stretched or broken Si–N bond (4.08 Å). So this value isn't comparable with an intact ion's.", "ωB97M-V": 5.07, "PBE0-D3(BJ)": 5.04, "r²SCAN-D4": 5.2, "B2GP-PLYP-D3(BJ)": 5.15}, {"member": "e⁻ + SiCl3(iPr-amd) → SiCl2(iPr-amd)⁻ (rearranged) + Cl (X = Cl)", "note": "SiCl2(iPr-amd)⁻ has 1 stretched or broken Si–N bond (4.02 Å). So this value isn't comparable with an intact ion's.", "ωB97M-V": 2.41, "PBE0-D3(BJ)": 2.48, "r²SCAN-D4": 2.48, "B2GP-PLYP-D3(BJ)": 2.42}], "agreement": {"margin": 0.05, "all methods": {"on_each_member's_sign": {"agree": 3, "disagree": 0}, "on_each_pair's_order": {"agree": 2, "disagree": 0, "too_close_to_tell": 1}}, "PBE0-D3(BJ) against ωB97M-V": {"on_each_member's_sign": {"agree": 3, "disagree": 0}, "on_each_pair's_order": {"agree": 3, "disagree": 0}, "mean_difference": -0.00667, "mean_absolute_difference_as_percent_of_the_mean_size": 1.6, "mean_absolute_difference_in_changes_between_members_as_percent_of_their_mean_size": 4.7}, "r²SCAN-D4 against ωB97M-V": {"on_each_member's_sign": {"agree": 3, "disagree": 0}, "on_each_pair's_order": {"agree": 3, "disagree": 0}, "mean_difference": 0.0533, "mean_absolute_difference_as_percent_of_the_mean_size": 2.4, "mean_absolute_difference_in_changes_between_members_as_percent_of_their_mean_size": 6.2}, "B2GP-PLYP-D3(BJ) against ωB97M-V": {"on_each_member's_sign": {"agree": 3, "disagree": 0}, "on_each_pair's_order": {"agree": 2, "disagree": 0, "too_close_to_tell": 1}, "mean_difference": 0.05, "mean_absolute_difference_as_percent_of_the_mean_size": 1.5, "mean_absolute_difference_in_changes_between_members_as_percent_of_their_mean_size": 2.6}}}]}